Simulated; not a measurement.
{"material": "amorphous SiO₂/largely crystalline HfO₂ with an oxide layer of 50% Dy and 50% Sn", "family": "dipole layers between amorphous silica and largely crystalline hafnia", "design": {"dopant": "Sn", "codopant": "Dy", "share": 50}, "added_cations_1e14_per_cm2": {"Dy": 3.63, "Sn": 3.63}, "method": "Learned potentials made this structure. NEP89 quenched the two films, and PET-MAD relaxed them, and then, with every mass set to 25 u, melted the middle of the stack at 5000 K, held it at 3200 K for 4.5 ps, cooled it to 1400 K in 9 ps and then to 100 K, and relaxed it. r²SCAN in our DFT code at 500 eV (PAW, Γ point, dipole correction) then relaxed it for up to 12 steps, towards 0.12 eV/Å. Atoms tagged 0 stayed where the potentials put them, and those tagged 2 moved as one body. The undoped stacks' and crystalline oxides' values were calculated beforehand in our DFT code, with the same PAW files. A threshold shift is the vacuum step of a blank, which is the same stack with a layer of HfO₂, less this stack's. The learned potential is poor for open 4f shells, so it melted Y in place of Dy, and only the DFT relaxation tells the two apart. There Dy is trivalent, with its 4f electrons held in the core, so their levels are left out of the gap.", "check_against_measurements": "This method missed its check: for six elements, differences between mean shifts were 0.32 V off, where 0.25 was allowed and predicting no change gives 0.44. That supports a large change's direction, and not its size. The other quantities are unchecked. Measured with Dy alone, in other stacks: about −0.25 V from a 1 nm cap, of which an unknown share reached the interface (Van Elshocht et al., Journal of Vacuum Science and Technology B 27, 209, 2009). No measured shift was compared for Sn.", "limits": "There is no silicon channel, gate metal or fixed charge, and the layer was put at the interface by hand. The potentials have no explicit long-range electrostatics. PET-MAD's energies favour large dipoles more than r²SCAN's do, so it probably exaggerates differences between layers. The slab's free faces can set its gap. The melt's height is fixed by an assumed volume for each oxide, which the added thickness mostly repeats.", "note": "This is one small glass. Its step scatters from glass to glass by 0.6 to 1.2 V, depending on the layer, so only the mean of many is a prediction. A state's shares are as our DFT code divides it among the atoms, and another division would give other shares.", "caution": "Some of these results are doubtful; see the notes after them.", "zero_of_the_shifts": "The blank only adds HfO₂ to HfO₂, which should shift nothing, yet its vacuum step lies 0.26 ± 0.05 V from that of the stack with no layer, for an unknown cause. So the zero of these shifts is unsure by about that much, and those from the blank were mostly more negative than the measured ones. This layer's mean shift is negative from the blank and positive from the stack with no layer, so the calculation doesn't show which way it moves a threshold.", "threshold_shift_of_all_cells_V": {"mean": -0.231, "standard_error": 0.069, "cells": 121, "mean_from_the_stack_with_no_layer": 0.03}, "r2SCAN": {"vacuum_step_hafnia_less_silica_eV": -0.396, "slab_gap_eV": 1.332, "highest_filled_state_shares": {"Si": 0.0, "O": 0.95, "Hf": 0.05, "Dy": 0.0, "Sn": 0.0}, "lowest_empty_state_shares": {"Si": 0.03, "O": 0.52, "Hf": 0.0, "Dy": 0.01, "Sn": 0.43}, "threshold_shift_V": -1.687, "largest_force_left_eV_per_angstrom": 1.266, "dopants": {"Dy": {"effective_coordination_number": 5.7, "oxygen_bond_angstrom": 2.326, "share_of_its_oxygens_on_Si": 0.3, "share_of_its_oxygens_on_Hf": 0.65}, "Sn": {"effective_coordination_number": 4.65, "oxygen_bond_angstrom": 2.026, "share_of_its_oxygens_on_Si": 0.43, "share_of_its_oxygens_on_Hf": 0.29}}, "Si_O_Si_bridges": 42, "oxygens_on_one_Si": 12, "O_O_bonds": 0}, "structure_from_the_learned_potentials": {"cell_angstrom": [10.5, 10.5, 29.0], "elements": "Si Si Si O O Si O Si O O O O O Si O Si O Si O O O Si O O Si O O O O O Si Si Si O Si Si O Si O O O O Si O Si O O O O O Si Si O O O Si Si O O O Si O O Si O O O O O O O O Hf O O O Hf O O O O O O O O O O O Hf Hf O O O O Hf O Hf Hf Hf Hf Hf O O O O Hf O Hf O Hf Hf O O O O Hf O O Hf O Hf Hf Hf O O Hf Hf O Hf Hf O O O O Hf O O O O O O O O O O O O O Dy O Sn Sn O O O Dy Sn Sn O O O Dy Dy O O O", "tags": "1000001001111010101000100000111111001100000110100011111111101111011010001222122122122221111112211121212112121222112111222112211122122121112212211111111111111111111111", "positions_angstrom": [[7.027, 6.219, 11.44], [4.351, 6.326, 8.776], [2.448, 8.462, 7.927], [2.838, 4.144, 6.087], [7.627, 9.33, 5.23], [5.653, 1.527, 7.677], [5.138, 0.71, 8.994], [7.677, 0.293, 5.924], [6.146, 0.677, 6.357], [1.93, 4.536, 18.609], [8.008, 9.154, 11.428], [3.176, 5.84, 9.903], [4.596, 8.494, 16.174], [7.079, 5.138, 6.03], [6.287, 0.429, 12.088], [1.261, 4.443, 6.337], [2.173, 3.459, 10.086], [0.442, 7.311, 6.278], [4.285, 9.208, 10.805], [1.574, 8.473, 6.544], [0.241, 3.421, 5.536], [9.214, 2.897, 5.852], [8.301, 6.773, 12.281], [8.537, 1.519, 5.193], [8.112, 7.9, 5.86], [5.745, 7.101, 8.618], [7.882, 7.853, 7.48], [10.353, 6.924, 7.729], [0.528, 1.83, 11.216], [8.756, 3.221, 11.728], [0.264, 7.226, 9.268], [9.427, 1.817, 11.23], [9.144, 8.039, 11.684], [0.666, 5.811, 9.961], [7.291, 6.694, 8.47], [4.309, 4.074, 6.766], [5.218, 8.534, 13.524], [7.714, 10.291, 12.531], [3.362, 9.729, 8.275], [4.557, 2.524, 7.078], [8.149, 4.062, 5.468], [8.451, 0.153, 7.342], [8.473, 1.536, 8.21], [9.629, 7.863, 10.15], [3.929, 10.376, 9.7], [7.405, 5.312, 7.621], [1.46, 8.311, 9.208], [3.285, 7.091, 7.842], [7.002, 2.208, 8.28], [9.685, 7.836, 5.425], [4.588, 8.15, 12.071], [7.624, 3.705, 12.805], [7.674, 6.214, 9.939], [6.661, 4.729, 11.963], [8.291, 4.587, 14.003], [7.561, 5.423, 15.2], [2.852, 3.269, 14.05], [8.98, 1.362, 9.732], [8.977, 0.8, 12.382], [4.376, 4.826, 8.2], [2.085, 2.176, 11.087], [5.664, 7.078, 11.407], [2.934, 0.952, 10.427], [1.858, 4.856, 9.378], [0.984, 4.418, 7.957], [3.286, 7.297, 12.573], [4.255, 2.641, 14.567], [9.368, 2.627, 7.45], [7.808, 9.648, 13.994], [7.318, 6.586, 5.295], [1.026, 5.926, 5.699], [5.529, 4.662, 5.84], [1.138, 10.208, 19.623], [3.78, 6.586, 21.984], [6.267, 1.34, 23.743], [3.78, 10.085, 21.986], [6.239, 2.982, 19.636], [6.309, 6.586, 21.787], [1.062, 6.582, 21.808], [6.801, 1.603, 18.063], [6.266, 4.837, 23.741], [3.467, 1.332, 23.804], [4.985, 1.266, 20.139], [8.707, 8.334, 23.807], [1.021, 4.832, 23.764], [6.267, 8.342, 23.737], [9.036, 3.079, 21.992], [8.268, 9.858, 18.85], [6.489, 10.314, 19.687], [4.371, 8.226, 18.399], [3.534, 0.12, 13.432], [10.416, 2.733, 17.933], [5.369, 6.416, 17.996], [6.309, 10.093, 21.783], [2.318, 6.583, 23.387], [6.611, 6.701, 14.761], [1.031, 6.501, 19.536], [7.38, 5.943, 17.936], [10.154, 1.331, 22.287], [8.865, 1.305, 18.476], [7.56, 10.084, 23.371], [2.822, 9.57, 18.811], [1.063, 10.084, 21.806], [5.218, 10.107, 18.093], [3.008, 6.806, 19.159], [2.318, 3.082, 23.387], [9.555, 8.541, 15.838], [10.151, 4.831, 22.289], [10.465, 4.858, 20.202], [7.559, 6.584, 23.374], [2.318, 10.083, 23.388], [9.036, 10.082, 21.99], [0.244, 8.381, 19.999], [2.258, 1.573, 19.41], [6.311, 3.082, 21.784], [0.883, 3.113, 19.612], [0.468, 6.884, 17.68], [5.34, 8.546, 20.098], [7.559, 3.08, 23.373], [3.467, 8.333, 23.803], [4.898, 4.836, 22.268], [3.912, 4.99, 18.337], [6.562, 8.797, 15.297], [1.064, 3.077, 21.805], [3.782, 3.084, 21.988], [9.307, 8.387, 17.792], [3.849, 1.094, 18.28], [6.539, 4.489, 16.064], [4.897, 8.337, 22.265], [4.899, 1.335, 22.267], [0.052, 10.356, 17.916], [1.022, 8.334, 23.764], [8.705, 4.83, 23.805], [7.671, 1.509, 20.225], [10.152, 8.333, 22.289], [4.916, 4.568, 20.116], [10.309, 1.322, 20.154], [2.381, 8.012, 15.1], [1.023, 1.335, 23.764], [8.709, 1.33, 23.806], [8.794, 1.492, 16.368], [9.037, 6.583, 21.995], [3.466, 4.835, 23.802], [8.623, 6.933, 18.994], [8.688, 5.768, 16.326], [4.582, 3.009, 18.034], [3.126, 4.86, 13.747], [3.192, 5.489, 16.462], [1.014, 5.201, 16.306], [5.797, 0.353, 15.291], [0.442, 8.312, 14.534], [5.188, 1.171, 13.542], [0.682, 6.261, 14.397], [10.428, 8.33, 12.6], [7.325, 8.152, 17.03], [0.495, 1.313, 16.069], [3.153, 9.844, 15.202], [1.706, 5.888, 12.558], [6.798, 2.561, 13.603], [1.091, 10.225, 14.749], [2.615, 2.62, 12.542], [6.8, 2.279, 16.019], [4.158, 6.602, 14.81], [2.833, 0.781, 16.567], [1.568, 3.144, 15.066], [7.54, 4.19, 18.813]]}, "structure_after_r2SCAN": {"cell_angstrom": [10.5, 10.5, 29.0], "elements": "Si Si Si O O Si O Si O O O O O Si O Si O Si O O O Si O O Si O O O O O Si Si Si O Si Si O Si O O O O Si O Si O O O O O Si Si O O O Si Si O O O Si O O Si O O O O O O O O Hf O O O Hf O O O O O O O O O O O Hf Hf O O O O Hf O Hf Hf Hf Hf Hf O O O O Hf O Hf O Hf Hf O O O O Hf O O Hf O Hf Hf Hf O O Hf Hf O Hf Hf O O O O Hf O O O O O O O O O O O O O Dy O Sn Sn O O O Dy Sn Sn O O O Dy Dy O O O", "tags": "1000001001111010101000100000111111001100000110100011111111101111011010001222122122122221111112211121212112121222112111222112211122122121112212211111111111111111111111", "positions_angstrom": [[7.011, 6.37, 11.422], [4.351, 6.326, 8.776], [2.448, 8.462, 7.927], [2.838, 4.144, 6.087], [7.627, 9.33, 5.23], [5.653, 1.527, 7.677], [5.099, 0.793, 8.997], [7.677, 0.293, 5.924], [6.146, 0.677, 6.357], [1.887, 4.8, 18.487], [8.255, 9.372, 11.396], [3.19, 5.821, 9.893], [4.392, 8.629, 16.018], [7.079, 5.138, 6.03], [6.278, 0.5, 12.047], [1.261, 4.443, 6.337], [2.179, 3.438, 9.969], [0.442, 7.311, 6.278], [4.4, 9.386, 10.727], [1.574, 8.473, 6.544], [0.241, 3.421, 5.536], [9.214, 2.897, 5.852], [8.277, 6.954, 12.262], [8.537, 1.519, 5.193], [8.112, 7.9, 5.86], [5.745, 7.101, 8.618], [7.882, 7.853, 7.48], [10.353, 6.924, 7.729], [0.481, 1.952, 11.236], [8.698, 3.372, 11.59], [0.288, 7.212, 9.267], [9.384, 1.937, 11.205], [9.222, 8.121, 11.638], [0.729, 5.844, 10.093], [7.291, 6.694, 8.47], [4.309, 4.074, 6.766], [4.909, 8.609, 13.48], [7.724, 10.438, 12.487], [3.362, 9.729, 8.275], [4.557, 2.524, 7.078], [8.149, 4.062, 5.468], [8.451, 0.153, 7.342], [8.473, 1.536, 8.21], [9.636, 7.862, 10.11], [3.889, 10.462, 9.648], [7.405, 5.312, 7.621], [1.47, 8.301, 9.209], [3.285, 7.091, 7.842], [7.002, 2.208, 8.28], [9.685, 7.836, 5.425], [4.524, 8.3, 11.933], [7.596, 3.847, 12.697], [7.684, 6.269, 9.947], [6.604, 4.894, 11.935], [8.28, 4.723, 13.896], [7.502, 5.653, 14.988], [2.772, 3.506, 13.858], [8.968, 1.374, 9.742], [8.93, 1.029, 12.456], [4.376, 4.826, 8.2], [2.041, 2.221, 11.016], [5.667, 7.242, 11.397], [2.823, 0.958, 10.367], [1.875, 4.874, 9.376], [0.984, 4.418, 7.957], [3.052, 7.59, 11.878], [4.227, 2.984, 14.369], [9.368, 2.627, 7.45], [7.755, 9.697, 13.902], [7.318, 6.586, 5.295], [1.026, 5.926, 5.699], [5.529, 4.662, 5.84], [1.098, 10.504, 19.4], [3.736, 6.876, 21.742], [6.223, 1.629, 23.502], [3.736, 10.375, 21.744], [6.195, 3.208, 19.416], [6.265, 6.876, 21.545], [1.018, 6.872, 21.566], [6.718, 1.739, 17.861], [6.222, 5.127, 23.499], [3.423, 1.622, 23.562], [4.933, 1.538, 19.871], [8.662, 8.623, 23.565], [0.977, 5.122, 23.522], [6.223, 8.632, 23.495], [8.992, 3.369, 21.75], [8.225, 10.123, 18.662], [6.42, 10.576, 19.458], [4.284, 8.468, 18.231], [3.468, 0.389, 13.256], [10.506, 3.101, 17.586], [5.187, 6.599, 17.547], [6.264, 10.383, 21.541], [2.274, 6.873, 23.145], [6.679, 7.006, 14.575], [1.002, 6.742, 19.354], [7.247, 6.201, 17.75], [10.11, 1.62, 22.045], [8.802, 1.551, 18.245], [7.515, 10.374, 23.13], [2.764, 9.807, 18.619], [1.019, 10.374, 21.564], [5.147, 10.313, 17.854], [2.963, 7.038, 18.948], [2.274, 3.371, 23.145], [9.358, 8.73, 15.792], [10.107, 5.12, 22.048], [10.393, 5.115, 19.943], [7.515, 6.873, 23.132], [2.274, 10.373, 23.146], [8.992, 10.371, 21.748], [0.15, 8.652, 19.679], [2.209, 1.837, 19.129], [6.267, 3.372, 21.542], [0.826, 3.357, 19.42], [0.404, 7.047, 17.467], [5.325, 8.766, 19.856], [7.515, 3.37, 23.131], [3.422, 8.623, 23.561], [4.854, 5.125, 22.026], [3.838, 5.163, 18.164], [6.458, 9.032, 15.223], [1.02, 3.367, 21.563], [3.738, 3.374, 21.746], [9.245, 8.596, 17.776], [3.798, 1.31, 17.993], [6.274, 4.817, 15.65], [4.853, 8.627, 22.024], [4.855, 1.625, 22.025], [0.014, 10.658, 17.695], [0.978, 8.624, 23.522], [8.661, 5.12, 23.563], [7.636, 1.793, 19.983], [10.108, 8.623, 22.047], [4.943, 4.862, 19.841], [10.243, 1.626, 19.882], [2.376, 7.958, 14.516], [0.979, 1.624, 23.522], [8.665, 1.619, 23.564], [8.74, 1.817, 16.171], [8.992, 6.872, 21.753], [3.421, 5.124, 23.56], [8.502, 7.107, 18.852], [8.558, 5.899, 16.196], [4.545, 3.234, 17.756], [2.939, 5.137, 13.471], [3.019, 5.509, 16.277], [0.846, 5.099, 16.354], [5.755, 0.587, 15.138], [0.303, 8.342, 14.648], [5.139, 1.409, 13.408], [0.411, 6.28, 14.296], [10.613, 8.166, 12.531], [7.171, 8.34, 16.952], [0.454, 1.466, 15.878], [3.122, 9.893, 14.903], [1.742, 6.577, 12.846], [6.768, 2.709, 13.479], [1.056, 10.19, 14.681], [2.622, 2.773, 12.407], [6.689, 2.577, 15.907], [4.39, 6.512, 15.036], [2.822, 0.881, 16.281], [1.5, 3.302, 14.866], [7.422, 4.321, 18.329]]}, "notes_on_the_results": {"known_limit": "Where our DFT code holds a lanthanide's 4f shell in the core, it uses pslibrary's PAW files with an added f projector. That projector was set by agreement with VASP, so a repeat in VASP isn't wholly independent. "}, "run_times": ["melt and quench of 2 cells with the learned potential PET-MAD, 64 runs (166 atoms): 2,540 to 7,335 s each on 4 vCPUs (AMD EPYC, Intel Xeon).", "r²SCAN relaxation in our DFT code, 127 runs (166 atoms): 110 to 2,167 s each on 16 vCPUs (AMD EPYC, Intel Xeon).", "HSE06 single point in our DFT code, 3 runs (166 atoms): 571 to 743 s each on 16 vCPUs (AMD EPYC)."]}